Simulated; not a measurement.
{"formula": "Mg2TiSiN4", "space_group": "Pmn2_1", "property": "phonon spectrum", "method": {"name": "harmonic phonons by finite displacements in r²SCAN", "program": "The DFT code for the forces and phonopy 4.13 for the interpolation, with our own scripts for the force constants and sums", "known_error": "In our tests of r²SCAN on insulators without moments, the highest optical frequency at Γ, without any longitudinal shift, was typically 1.3% from the measured one (91 crystals) and the entropy at 298 K 1.2% (62), with nine in ten within about 6 and 4%, but one soft polar mode was 30% too low."}, "notes": ["The force constants are from frozen waves at 8 distinct wavevectors, on a superlattice that is at least 10 Å across.", "The LO–TO splitting is from Born charges and ε∞ found by perturbation theory with r²SCAN.", "The optical frequencies at Γ are without the shift of the longitudinal modes.", "The sums over the modes are given whether or not the crystal survives to each temperature, and leave out anharmonicity and thermal expansion.", "An instability between the calculated wavevectors could be missed, as could a weak one to a uniform strain.", "The Debye temperature is that of a Debye spectrum with the same mean frequency, and can lie far from the usual one, which rests on the sound waves.", "The dispersion's lines are in the reciprocal axes of the conventional cell, and run from Γ up to the wave that doubles the primitive cell. A point with * is interpolated, which is least sure for the lowest branches, and can make a real mode imaginary. At ζ = 0 the longitudinal modes have their shift for that direction.", "Wavevectors q are in the reciprocal axes of the conventional cell.", "The remaining notes are on the crystal's structure and ground state.", "The gap in r²SCAN is typically 20 to 30% too narrow, by our tests."], "structure": {"cell": {"a": 6.384, "b": 5.692, "c": 5.049}, "sites": [["Mg", "4b", 0.2486, 0.1701, 0], ["Ti", "2a", 0, 0.3459, 0.4935], ["Si", "2a", 0, 0.6657, 0.9881], ["N", "2a", 0, 0.3798, 0.1181], ["N", "2a", 0, 0.6489, 0.6422], ["N", "4b", 0.2336, 0.8111, 0.0807]], "relaxed_in": "r²SCAN", "starting_structure": "a calculated one from the Alexandria database"}, "values": {"has_imaginary_modes": false, "highest_frequency_cm-1": 927, "optical_frequencies_at_gamma_cm-1": [186, 211, 221, 242, 245, 265, 265, 282, 303, 310, 320, 322, 354, 371, 376, 384, 422, 430, 440, 444, 445, 457, 460, 506, 529, 532, 541, 547, 555, 584, 600, 603, 644, 647, 654, 696, 702, 720, 723, 735, 770, 772, 816, 824, 856], "highest_longitudinal_frequency_at_gamma_cm-1": 927, "frequencies_at_zone_boundary_cm-1": {"q = (0, 1/2, 0)": [88, 136, 158, 175, 195, 202, 220, 248, 258, 259, 271, 294, 297, 307, 335, 350, 352, 364, 392, 393, 409, 438, 447, 457, 474, 490, 522, 526, 536, 537, 544, 557, 582, 613, 616, 629, 646, 653, 717, 726, 731, 733, 756, 777, 777, 788, 839, 923], "q = (1/2, 0, 0)": [129, 129, 136, 136, 228, 228, 254, 254, 281, 281, 294, 294, 312, 312, 327, 327, 365, 365, 402, 402, 422, 422, 433, 433, 466, 466, 514, 514, 545, 545, 581, 581, 603, 603, 615, 615, 651, 651, 695, 695, 727, 727, 770, 770, 838, 838, 877, 877], "q = (0, 0, 1/2)": [148, 148, 150, 150, 180, 180, 194, 194, 238, 238, 258, 258, 304, 304, 321, 321, 333, 333, 427, 427, 439, 439, 461, 461, 479, 479, 532, 532, 535, 535, 553, 553, 625, 625, 629, 629, 666, 666, 694, 694, 728, 728, 749, 749, 835, 835, 885, 885], "q = (1/2, 0, 1/2)": [162, 162, 181, 181, 201, 201, 204, 204, 228, 228, 262, 262, 325, 325, 336, 336, 348, 348, 378, 378, 430, 430, 444, 444, 482, 482, 518, 518, 554, 554, 569, 569, 620, 620, 627, 627, 659, 659, 693, 693, 729, 729, 753, 753, 853, 853, 882, 882], "q = (1/2, 1/2, 1/2)": [176, 176, 183, 183, 202, 202, 237, 237, 256, 256, 265, 265, 280, 280, 298, 298, 381, 381, 401, 401, 410, 410, 437, 437, 482, 482, 511, 511, 544, 544, 564, 564, 587, 587, 643, 643, 672, 672, 690, 690, 743, 743, 763, 763, 850, 850, 873, 873], "q = (0, 1/2, 1/2)": [177, 177, 178, 178, 192, 192, 208, 208, 234, 234, 270, 270, 272, 272, 282, 282, 350, 350, 385, 385, 460, 460, 462, 462, 481, 481, 526, 526, 543, 543, 557, 557, 610, 610, 611, 611, 680, 680, 693, 693, 728, 728, 772, 772, 832, 832, 879, 879], "q = (1/2, 1/2, 0)": [180, 180, 184, 184, 196, 196, 216, 216, 297, 297, 307, 307, 312, 312, 337, 337, 354, 354, 368, 368, 412, 412, 420, 420, 478, 478, 528, 528, 542, 542, 576, 576, 592, 592, 625, 625, 652, 652, 687, 687, 738, 738, 773, 773, 807, 807, 888, 888]}, "dispersion_cm-1": {"(ζ, 0, 0)": {"ζ = 0": [0, 0, 0, 186, 211, 221, 242, 245, 265, 267, 282, 303, 311, 320, 322, 354, 371, 376, 384, 422, 430, 440, 445, 445, 457, 460, 506, 532, 534, 541, 547, 584, 596, 600, 632, 644, 647, 654, 696, 702, 720, 735, 770, 772, 816, 824, 856, 905], "ζ = 1/4*": [59, 68, 123, 197, 197, 226, 232, 256, 264, 285, 295, 301, 309, 318, 329, 331, 356, 365, 404, 420, 423, 434, 435, 441, 461, 466, 506, 526, 534, 547, 569, 584, 590, 601, 623, 629, 649, 656, 695, 699, 722, 732, 770, 771, 829, 833, 856, 898], "ζ = 1/2": [129, 129, 136, 136, 228, 228, 254, 254, 281, 281, 294, 294, 312, 312, 327, 327, 365, 365, 402, 402, 422, 422, 433, 433, 466, 466, 514, 514, 545, 545, 581, 581, 603, 603, 615, 615, 651, 651, 695, 695, 727, 727, 770, 770, 838, 838, 877, 877]}, "(0, ζ, 0)": {"ζ = 0": [0, 0, 0, 186, 211, 221, 242, 245, 265, 265, 282, 303, 310, 320, 322, 355, 371, 376, 384, 425, 430, 440, 444, 457, 460, 469, 506, 529, 532, 542, 547, 555, 594, 600, 603, 647, 654, 675, 702, 720, 723, 735, 736, 772, 781, 816, 824, 927], "ζ = 1/4*": [58, 77, 133, 175, 216, 222, 226, 233, 251, 262, 274, 290, 308, 315, 329, 341, 365, 385, 396, 409, 426, 435, 439, 457, 465, 479, 515, 525, 539, 542, 542, 556, 586, 604, 609, 645, 646, 661, 710, 724, 730, 734, 743, 774, 779, 800, 835, 925], "ζ = 1/2": [88, 136, 158, 175, 195, 202, 220, 248, 258, 259, 271, 294, 297, 307, 335, 350, 352, 364, 392, 393, 409, 438, 447, 457, 474, 490, 522, 526, 536, 537, 544, 557, 582, 613, 616, 629, 646, 653, 717, 726, 731, 733, 756, 777, 777, 788, 839, 923]}, "(0, 0, ζ)": {"ζ = 0": [0, 0, 0, 186, 211, 221, 242, 245, 265, 266, 282, 303, 310, 322, 327, 354, 376, 377, 384, 422, 433, 444, 445, 456, 457, 460, 529, 532, 534, 541, 547, 555, 584, 603, 644, 646, 654, 660, 696, 702, 723, 725, 735, 770, 816, 824, 856, 914], "ζ = 1/4*": [84, 86, 137, 179, 198, 200, 201, 227, 247, 249, 266, 278, 286, 304, 337, 339, 360, 379, 401, 427, 440, 440, 444, 464, 464, 477, 526, 532, 535, 538, 550, 554, 603, 607, 645, 648, 651, 660, 695, 700, 724, 733, 734, 763, 825, 830, 863, 906], "ζ = 1/2": [148, 148, 150, 150, 180, 180, 194, 194, 238, 238, 258, 258, 304, 304, 321, 321, 333, 333, 427, 427, 439, 439, 461, 461, 479, 479, 532, 532, 535, 535, 553, 553, 625, 625, 629, 629, 666, 666, 694, 694, 728, 728, 749, 749, 835, 835, 885, 885]}}, "density_of_states": {"bin_width_cm-1": 50, "percent_of_modes": [0, 1, 2, 7, 8, 9, 8, 4, 9, 6, 9, 6, 7, 7, 6, 4, 4, 3, 1]}, "mean_frequency_cm-1": 475, "mean_frequency_by_element_cm-1": {"Mg": 333, "Ti": 350, "Si": 491, "N": 574}, "debye_temperature_of_the_mean_frequency_K": 912, "widest_gap_cm-1": 16, "branch_groups": [{"branches": 26, "range_cm-1": [0, 490], "kinetic_energy_percent": {"Mg": 42, "N": 27, "Ti": 18, "Si": 13}}, {"branches": 22, "range_cm-1": [506, 927], "kinetic_energy_percent": {"N": 77, "Si": 12}}], "zero_point_energy_meV_per_atom": 88.4, "vibrational_free_energy_meV_per_atom": {"50 K": 88, "100 K": 88, "200 K": 83, "298 K": 73, "600 K": 11, "1000 K": -124}, "vibrational_entropy_J_per_K_mol_atoms": {"50 K": 0.3, "100 K": 1.8, "200 K": 7.0, "298 K": 12.6, "600 K": 26.2, "1000 K": 38.0}, "isochoric_heat_capacity_J_per_K_mol_atoms": {"50 K": 0.9, "100 K": 4.2, "200 K": 11.4, "298 K": 16.3, "600 K": 22.1, "1000 K": 23.8}, "isochoric_specific_heat_at_298_K_J_per_g_K": 0.722, "mean_on_site_force_constant_N_per_m": {"Mg": 181, "Ti": 441, "Si": 479, "N": 304}, "rms_displacement_along_one_axis_at_298_K_Å": {"Mg": 0.072, "Ti": 0.059, "Si": 0.058, "N": 0.068}, "rms_displacement_along_one_axis_at_0_K_Å": {"Mg": 0.05, "Ti": 0.037, "Si": 0.04, "N": 0.051}, "rms_displacement_by_axis_at_298_K_Å": {"Mg": {"a": 0.069, "b": 0.068, "c": 0.08}, "Ti": {"a": 0.056, "b": 0.057, "c": 0.063}, "Si": {"a": 0.057, "b": 0.057, "c": 0.061}, "N": {"a": 0.067, "b": 0.066, "c": 0.072}}}, "ground_state": {"method": "r²SCAN", "program": "dft", "energy_above_hull_meV_per_atom": 94, "magnetic_order": "none"}, "notes_on_the_results": {"notes": ["The zone's boundary is listed only where a wave doubles the cell. The softest mode there has 31% of its kinetic energy on N, 30% on Ti, 23% on Mg and 16% on Si, and moves the atoms mostly along a."]}, "run_times": {"this_property": ["r²SCAN single point (16 atoms, 128 k-points): 24 s on 4 vCPUs (Intel Xeon).", "r²SCAN single point, 118 runs: from 7 s (16 atoms, 128 k-points) to 49 s (32 atoms, 64 k-points) on 16 vCPUs, summing to 39 min.", "r²SCAN DFPT permittivity and Born charges with their ground state (16 atoms, 48 k-points, further k-points of its own for the field's response): 7 s on 16 vCPUs (AMD EPYC).", "phonopy, phonon spectrum and thermal properties from given force constants (16 atoms): 7 s on 4 vCPUs (Intel Xeon).", "phonopy, phonon density of states from given force constants (16 atoms): 3 s on 4 vCPUs (Intel Xeon).", "phonopy, phonon dispersion from given force constants (16 atoms): 1 s on 4 vCPUs (Intel Xeon).", "Together these used 10 vCPU-hours."]}}